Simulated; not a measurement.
{"formula": "Sr2Mg3H10", "space_group": "C2/m", "property": "orbital make-up of the electronic states", "method": {"name": "r²SCAN, with Löwdin's projections of the states", "program": "our DFT code", "known_error": "In our tests on 61 crystals, our DFT code and VASP agreed within 0.05 eV on a centre and 1 point on a share nine times in ten, but another choice of orbitals often changes a share by 10 to 60% of itself, and typically moves a centre by 0.1 eV, or by 0.3 for an early metal's d and 0.7 for a metal's p."}, "notes": ["Our DFT code projects the states on free atoms' orbitals, made orthogonal by Löwdin's method, and our own script averages over energy, so counts and shares are approximate.", "A shell's centre is the mean energy of the middle 80% of its filled states, over all its element's atoms, and its marks are the means around their 10% and 90% points. Its count includes its share of the bonds, so a formally empty shell has one too.", "Energies are from the valence-band top, and states are counted down to −12 eV. A shell may have gaps between its marks, so its centre is a mean and needn't be a level. Weight in a distant band can pull a mark far out, and the centre too.", "The shares of the highest filled and the lowest empty state are means over any states that are degenerate with them. Those within 0.3 eV can differ, since a flatter band nearby can outweigh that state.", "The empty d shell of Sr is projected on for the shares, and not for the counts.", "The d shell of Sr is wide enough to take in part of the neighbours' states, so its weight in the filled states can be too high.", "The remaining notes are on the crystal's structure and ground state.", "The gap in r²SCAN is typically 20 to 30% too narrow, by our tests."], "caution": "Some of these results are doubtful; see the notes after them.", "structure": {"cell": {"a": 17.508, "b": 5.68, "c": 7.419, "beta": 111.31}, "sites": [["Sr", "4i", 0.1161, 0, 0.7211], ["Sr", "4i", 0.2196, 0, 0.3145], ["Mg", "4g", 0, 0.2428, 0], ["Mg", "4i", 0.3251, 0, 0.9805], ["Mg", "4i", 0.4247, 0, 0.5515], ["H", "4e", 0.25, 0.25, 0], ["H", "4h", 0, 0.2695, 0.5], ["H", "4i", 0.0157, 0, 0.1886], ["H", "4i", 0.262, 0, 0.7124], ["H", "4i", 0.3645, 0, 0.2574], ["H", "4i", 0.4791, 0, 0.8224], ["H", "8j", 0.1134, 0.2291, 0.0277], ["H", "8j", 0.1534, 0.2561, 0.4825]], "relaxed_in": "r²SCAN", "starting_structure": "a calculated one from the Materials Project"}, "values": {"filled_shells": {"H 1s": {"electrons_per_atom": 1.7, "centre_eV": -2.33, "lower_mark_eV": -4.6, "upper_mark_eV": -0.8}}, "shares_within_0.3_eV_of_the_valence_band_top_percent": {"H 1s": 87, "Sr 4d": 9, "the rest": 4}, "shares_within_0.3_eV_of_the_conduction_band_bottom_percent": {"Sr 4d": 51, "H 1s": 5, "the rest": 44}, "shares_of_the_highest_filled_state_percent": {"H 1s": 91, "Sr 4d": 6, "the rest": 4}, "shares_of_the_lowest_empty_state_percent": {"Sr 4d": 58, "H 1s": 5, "the rest": 37}}, "ground_state": {"method": "r²SCAN", "program": "our DFT code", "energy_above_hull_meV_per_atom": 1, "magnetic_order": "none"}, "notes_on_the_results": {"notes": ["The rest of the states lies in shells that aren't named, such as most elements' outer s, or in no orbital, as between the atoms. At the conduction-band bottom it is so large that the named shells are a poor description. Most metals' empty p shells aren't projected on, so their neighbours' counts and shares take in part of that weight."]}, "run_times": {"this_property": ["Our DFT code, r²SCAN single point with density of states, 2 runs (30 atoms, 100 k-points, 968-point k-mesh for the density of states): 47 to 50 s each on 16 vCPUs (AMD EPYC).", "Of these, the runs added for the analysis of the shells (methods run: r²SCAN) used 13 vCPU-minutes.", "Of these, the runs added for the analysis of the band edges (methods run: r²SCAN) used 13 vCPU-minutes.", "A calculation may also rest on runs that weren't added for it."]}}